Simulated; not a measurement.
{"formula": "Ba3CrO5", "space_group": "I4/mcm", "property": "dielectric response", "method": {"name": "PBEsol+U (U = 2.8 eV on Cr) perturbation theory, at 0 K, in its magnetic order", "program": "dft", "known_error": "In our tests of PBEsol on magnetic insulators, nearly all with a U, the electronic permittivity was typically 17% above the measured one (17 crystals, whose mean errors ran from 5 to 40%), and the static one typically 15% off, mostly too high, and at worst by about 43% (19, many measured at room temperature)."}, "notes": ["The indices and the reflectance, at normal incidence, hold well below the gap and above the vibrations, and the polarisability is by Clausius and Mossotti's relation. A single permittivity is a mean over directions, and the single index and the reflectance follow from the mean electronic permittivity. The principal indices are listed lowest first, and the birefringence is their spread.", "Tensors have x along a and y in the plane of a and b, and a Born tensor is that of the atom at its site's listed position, with a row for each direction of the field. An element's sites are numbered in the structure's order.", "The listed frequencies are harmonic, at Γ and transverse, with each degenerate set given once, and a negative one is imaginary. Stability away from Γ wasn't calculated.", "The remaining notes are on the crystal's structure and ground state.", "In our tests on oxides, the gap in r²SCAN with a U missed measured ones by 0.5 eV on average, and was about as often too wide as too narrow.", "r²SCAN+U can choose the wrong magnetic order, or give one to a crystal that really has none."], "caution": "Some of these results are doubtful; see the notes after them.", "structure": {"cell": {"a": 7.285, "c": 11.722}, "sites": [["Ba", "4a", 0, 0, 0.25], ["Ba", "8h", 0.1799, 0.6799, 0], ["Cr", "4b", 0, 0.5, 0.25], ["O", "4c", 0, 0, 0], ["O", "16l", 0.1358, 0.6358, 0.3424]], "relaxed_in": "r²SCAN+U (U = 1 eV on Cr)", "starting_structure": "a calculated one from the Materials Project"}, "values": {"static_permittivity": null, "electronic_permittivity": 4.68, "ionic_permittivity": null, "refractive_index": 2.16, "principal_refractive_indices": [2.135, 2.135, 2.221], "birefringence": 0.085, "reflectance_below_the_gap": 0.135, "electronic_polarisability_Å3_per_formula_unit": 19.8, "static_permittivity_tensor": null, "electronic_permittivity_tensor": [[4.56, 0, 0], [0, 4.56, 0], [0, 0, 4.93]], "born_charges_e": [{"site": "Ba1", "mean": 2.76, "tensor": [[2.84, 0, 0], [0, 2.84, 0], [0, 0, 2.62]]}, {"site": "Ba2", "mean": 2.9, "tensor": [[2.88, 0.07, 0], [0.07, 2.88, 0], [0, 0, 2.96]]}, {"site": "Cr", "mean": 3.67, "tensor": [[3.12, 0, 0], [0, 3.12, 0], [0, 0, 4.77]]}, {"site": "O1", "mean": -2.73, "tensor": [[-2.86, 0.39, 0], [-0.39, -2.86, 0], [0, 0, -2.49]]}, {"site": "O2", "mean": -2.38, "tensor": [[-2.21, -0.48, -0.63], [-0.48, -2.21, -0.63], [-0.76, -0.76, -2.71]]}], "infrared_active_frequencies_cm-1": [-59, 71, 113, 118, 126, 129, 155, 239, 264, 270, 354, 645, 676], "permittivity_that_each_adds": null, "other_optical_frequencies_cm-1": [42, 55, 70, 82, 99, 101, 107, 117, 117, 129, 142, 177, 180, 181, 226, 253, 289, 305, 319, 332, 660, 666, 747, 747], "highest_polar_longitudinal_frequency_cm-1": 741}, "ground_state": {"method": "r²SCAN+U", "program": "dft", "energy_above_hull_meV_per_atom": 0, "magnetic_order": "antiferromagnetic"}, "notes_on_the_results": {"notes": ["Perturbation theory here doesn't take r²SCAN+U with spin, so the crystal was relaxed again in PBEsol+U, with a U of 2.8 eV on Cr. These results are for that crystal, and the structure that is given is the one from which it began. The new cell is 3.1% smaller, and its gap on the k-mesh is 1.46 eV.", "The static permittivity is too unsure to count as a result. A vibration at Γ is imaginary, at 59i cm⁻¹, so in PBEsol+U the crystal would distort, unless zero-point motion or heat holds it. The ions' response holds only at a minimum. Moving the atoms along the vibration at 59i cm⁻¹ would lower the space group to I4cm. From the electrons and the real vibrations alone, the static permittivity would be 27.5 in the plane of a and b and 26.6 along c, with a mean of 27.2.", "The lowest optical vibration's kinetic energy is 50% O and 49% Ba, and the highest one's 100% O.", "By site, the lowest vibration's kinetic energy is 47% O1 and 45% Ba1.", "With so narrow a gap the electronic permittivity can be far off.", "The structure's symmetry forbids piezoelectricity."]}, "run_times": {"this_property": ["PBEsol+U single point, 5 runs (18 atoms, spin-polarised): from 16 s (16 k-points, light settings) to 2.0 min (128 k-points) on 4 vCPUs, summing to 3.2 min.", "PBEsol+U search for the lowest filling of the orbitals, 2 runs (18 atoms, 2×2×2 k-mesh, spin-polarised, light settings): 5 to 12 s each on 4 vCPUs.", "PBEsol+U relaxation (18 atoms, 32 k-points, spin-polarised, 7 steps): 87 s on 4 vCPUs (AMD EPYC).", "PBEsol+U single point with band energies (18 atoms, 128 k-points, bands at 43 k-points, spin-polarised): 25 s on 16 vCPUs (AMD EPYC).", "PBEsol+U single point with band energies (18 atoms, 128 k-points, bands at 12 k-points, spin-polarised): 2.1 min on 4 vCPUs (Intel Xeon).", "PBEsol+U DFPT Γ-point phonons, permittivity and Born charges with their ground state (18 atoms, 75 k-points, 144-point k-mesh for the field's response in a reduced basis, spin-polarised): 7.6 min on 16 vCPUs (AMD EPYC).", "Together these used 2.6 vCPU-hours."]}}